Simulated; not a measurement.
{"step": "CH3CHCHC* → CH2CHCHC* + H*", "face": "RuAl(110)", "about": "Part of a network of reactions for the thermal atomic layer deposition of RuAl on itself. The slab was cut from the crystal at rev-vdW-DF2's lattice (a = 2.993 Å), and is 6.3 Å thick, with its lowest 50% of atoms held and Al and Ru outermost. In rev-vdW-DF2 its surface energy is 42% above that of the lowest face that was tried, (100), at chemical potentials midway between those of the film's equilibria with its two neighbouring solids. In rev-vdW-DF2's tests of this slab with Cl, CO and an adatom, a finer k-mesh than the energies' moved an energy of adsorption by up to 0.007 eV (0.4%), a wider cell (where the site was the same) by 0.01 eV (0.6%), and more held layers by 0.05 eV (2.7%), where the percentages are of those energies' mean size. The clean slab has no moment in rev-vdW-DF2, but r²SCAN+rVV10 has a magnetic state that is 1 meV an atom lower, which isn't used.", "method": "Plane-wave PAW DFT in our DFT code. rev-vdW-DF2 made the structures and vibrations, from starts that learned potentials proposed, and r²SCAN+rVV10, optB88-vdW and RPBE are single points on those structures. optB88-vdW is close kin to rev-vdW-DF2, so their agreement shows little, and RPBE has no dispersion, so it binds large fragments too weakly. A star marks what is adsorbed. Each fragment is alone in its cell on a clean face, where a film that grows is crowded and rough. Energies are electronic, with no zero-point energy unless they say so. The slab is Al32Ru32, with its lowest 32 atoms held, in a cell of 1.01 nm² by 25 Å, with a dipole correction. Its k-mesh is 2×2 shifted for structures and 3×3 for energies, which are extrapolated from a Gaussian smearing of 0.2 eV. Each energy had a search for lower electronic states. rev-vdW-DF2's also tested for a magnet, and the other methods have spin only where it found one. Wavenumbers are with the slab held still, so by the reduced mass the stretch of a bond to one of its atoms is too low, by up to about half where that atom is much the lighter. Reactants and products are each at their lowest found, and apart, from runs that aren't among those timed here. Atoms count as bonded within 1.22 times the sum of their covalent radii plus 0.1 Å, and hollows of different stacking aren't told apart.", "search": "The learned potential PET-MAD began 18 scans and 40 guesses with the bonds half made, and refined the lowest, which it also tried at 24 other places. Another learned potential climbed from 32 copies of the lowest tops. DFT tried 2 of the lowest paths, and a lower one may exist. Moves between sites and conformers are taken to be faster than the step. One calculator jumped between all these structures, which is the likely cause of any warning on its trajectory's energy.", "known_errors": ["Against 15 barriers of small molecules on Ru, Rh, Ir and NiAl, derived from measurements (three are those of functionals that match molecular beams, one of them RPBE), the mean absolute error was 0.41 eV (46% of the mean size) in rev-vdW-DF2, 0.50 (55%) in r²SCAN+rVV10, 0.35 (39%) in optB88-vdW and 0.16 (18%) in RPBE. On average rev-vdW-DF2 put the 7 from the gas 0.56 eV (77%) too low, the 5 splittings on the surface 0.29 eV (31%) too low and the 3 recombinations 0.28 eV (22%) too high. In rev-vdW-DF2, 29 differences between them of over 0.2 eV (0.87 on average) were 58% off, and 86% had the right sign. So rev-vdW-DF2 missed our pass mark (0.2 eV and 25%, with differences under 50% off and 85% right in sign). RPBE met it. Trends between faces are barely tested. No measured case had a halogen, a precursor or a large ligand, or was on Mo or a silicide.", "A random 162 steps were searched again on PET-MAD alone, about three times as hard and from another seed. In rev-vdW-DF2 its top was over 0.1 eV lower (about 14% of a typical barrier) in 24, and that much higher in 11. Only 10 of the lower ones were converged saddles that lead to the products, and those were at most 0.5 eV lower.", "As a test of the program alone, VASP made r²SCAN+rVV10 single points on the same structures for 1099 steps of smaller fragments without spin. Its barriers differed from our DFT code's by a mean 0.004 eV (0.6% of their mean size), and by at most 0.03."], "outcome": "The top is a saddle that was converged on DFT's forces, with a negative curvature along its mode. DFT relaxations from its two sides gave the structures before and after it. Those could stop at 0.05 eV/Å, so either may be a shelf and no true minimum.", "top_above_the_reactants_eV": {"rev-vdW-DF2": 0.54, "r²SCAN+rVV10": 0.47, "optB88-vdW": 0.65, "RPBE": 0.73, "range": "0.26 eV, 44% of their mean size (0.18 eV without RPBE)"}, "reaction_energy_eV": {"rev-vdW-DF2": -0.11, "r²SCAN+rVV10": -0.18, "optB88-vdW": -0.01, "RPBE": 0.1, "range": "0.28 eV, of values near zero (0.17 eV without RPBE)", "signs": "differ, but only by RPBE's"}, "rates": {"about": "By transition-state theory, at kT/h over the highest in free energy of the top and the two sides, with no tunnelling, diffusion or count of equivalent paths. Where two fragments meet, a constant is per site, and is to be multiplied by both coverages. The adsorbate's atoms vibrate harmonically on a rigid slab, with imaginary modes and those under 50 cm⁻¹ raised to that, which understates the entropy of what is loosely bound.", "°C": [200, 300, 400], "forward": {"rev-vdW-DF2_zero_point_change_to_the_top_eV": -0.15, "rev-vdW-DF2_prefactor_over_the_top_at_300_°C_per_s": "5.3e+11", "log10_rate_constant_per_s": {"rev-vdW-DF2": [7.6, 8.3, 8.9], "r²SCAN+rVV10": [8.4, 9.0, 9.4], "optB88-vdW": [6.4, 7.3, 8.0], "RPBE": [5.6, 6.7, 7.5], "range": [2.8, 2.3, 1.9], "range_without_RPBE": [2.0, 1.7, 1.4]}}, "backward": {"rev-vdW-DF2_zero_point_change_to_the_top_eV": 0.0, "rev-vdW-DF2_prefactor_over_the_top_at_300_°C_per_s": "3.2e+12", "log10_rate_constant_per_s": {"rev-vdW-DF2": [5.6, 6.8, 7.7], "r²SCAN+rVV10": [5.6, 6.9, 7.7], "optB88-vdW": [5.5, 6.7, 7.6], "RPBE": [5.8, 7.0, 7.8], "range": [0.3, 0.3, 0.2], "range_without_RPBE": [0.1, 0.2, 0.1]}}}, "in_rev-vdW-DF2": {"apart": {"CH3CHCHC*": "C to 1 Al and 2 Ru; C to 1 Ru (×2)", "CH2CHCHC*": "C to 2 Ru; C to 1 Ru (×3)", "H*": "H to 2 Ru"}, "along_the_path": {"before": {"eV_against_the_top_on_the_structures_mesh": -0.03, "parting_C6–H7_Å": 1.23, "bonded": "C to 1 Al and 2 Ru; C to 1 Al and 1 Ru (×2); C to 1 Ru; H to 1 Ru"}, "top": {"eV_against_the_top_on_the_structures_mesh": 0.0, "parting_C6–H7_Å": 1.41, "bonded": "C to 1 Al and 2 Ru; C to 1 Al and 1 Ru (×2); C to 1 Ru; H to 1 Ru"}, "after": {"eV_against_the_top_on_the_structures_mesh": -0.51, "parting_C6–H7_Å": 2.32, "bonded": "C to 1 Al and 2 Ru; C to 1 Al and 1 Ru (×2); C to 1 Ru; H to 1 Al and 2 Ru"}}, "at_the_top": {"bonds_to_the_slab_Å": {"C1–Ru(s)": [1.92, 1.99], "C1–Al(s)": [2.25], "C2–Ru(s)": [2.36], "C2–Al(s)": [2.54], "C4–Ru(s)": [2.26], "C4–Al(s)": [2.37], "C6–Ru(s)": [2.27], "H7–Ru(s)": [1.72]}, "own_bonds_Å": {"C1–C2": 1.42, "C2–H3": 1.1, "C2–C4": 1.53, "C4–H5": 1.1, "C4–C6": 1.46, "C6–H8": 1.09, "C6–H9": 1.1}, "bader_charge_e": -1.06, "bader_charges_e": {"C1": -0.7, "C2": -0.15, "H3": 0.06, "C4": -0.27, "H5": 0.04, "C6": -0.09, "H7": -0.04, "H8": 0.05, "H9": 0.04}, "work_function_eV": {"clean": 4.91, "with_it": 4.3}, "d_band_centre_of_the_bonded_atoms_when_clean_eV": -0.83, "largest_move_of_a_slab_atom_Å": 0.29, "wavenumbers_cm-1": "640i 120 199 233 299 360 416 419 480 557 569 669 836 891 945 1096 1119 1138 1161 1258 1278 1418 1709 2914 2976 3003 3059", "structure_Å": "C1 0.00 0.00 1.28; C2 0.09 -1.24 1.96; H3 -0.53 -1.43 2.85; C4 1.43 -1.99 1.94; H5 2.25 -1.35 2.29; C6 1.52 -3.36 2.45; H7 1.60 -4.42 1.52; H8 2.38 -3.58 3.09; H9 0.59 -3.78 2.85; Al(s) 1.41 -0.95 -0.19; Ru(s) 0.44 1.46 0.12; Ru(s) -1.28 -0.93 0.07; Ru(s) 2.06 -3.35 0.25"}}, "run_times": ["a search for a fragment's poses with the learned potential PET-MAD (73 atoms): 348 s on 16 vCPUs (AMD EPYC).", "a search for a step's saddles with the learned potential PET-MAD (73 atoms): 1,115 s on 16 vCPUs (Intel Xeon).", "rev-vdW-DF2 search for a saddle and its ends in our DFT code, with the learned potential PET-MAD choosing the steps (73 atoms): 506 s on 16 vCPUs (AMD EPYC).", "rev-vdW-DF2 relaxation of a slab in our DFT code (64 atoms): 22 s on 16 vCPUs (AMD EPYC).", "rev-vdW-DF2 single point on a slab in our DFT code, with a search for lower electronic states, 3 runs (64 to 73 atoms): 15 to 615 s each on 16 vCPUs (AMD EPYC, Intel Xeon).", "r²SCAN+rVV10 single point on a slab in our DFT code, with a search for lower electronic states, 2 runs (64 to 73 atoms): 116 to 202 s each on 16 vCPUs (Intel Xeon).", "optB88-vdW single point on a slab in our DFT code, with a search for lower electronic states, 2 runs (64 to 73 atoms): 29 to 31 s each on 16 vCPUs (AMD EPYC).", "RPBE single point on a slab in our DFT code, with a search for lower electronic states, 2 runs (64 to 73 atoms): 24 to 29 s each on 16 vCPUs (AMD EPYC).", "searches for saddles and their ends with a learned potential, and not DFT (73 atoms): 13 s on one shared H100.", "rev-vdW-DF2 force constants of an adsorbate by finite differences in our DFT code, 2 runs (73 atoms): 228 to 834 s each on 16 vCPUs (AMD EPYC, Intel Xeon)."]}